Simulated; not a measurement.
{"formula": "TlNiCrCl6", "space_group": "P312", "property": "magnetic ordering temperature, exchange couplings and magnons", "method": {"name": "r²SCAN+U+rVV10 (U = 2.4 eV on Ni and 1 eV on Cr) fit to collinear orders' energies, with a classical Monte Carlo", "program": "The DFT code and UppASD 6.0.2", "known_error": "On oxides and fluorides with a U it was mostly too low, and came within a quarter of the measured ordering temperature for 7 of 9 in our first test but only 1 of 11 in a second, where it gave 0.1 to 2 times the measured one, and it was far too high for a ferromagnetic iodide."}, "notes": ["These values belong to the calculated collinear order, which may well not be the real one, and another order would have others.", "The couplings are from the energies of collinear orders, with the relaxed crystal held. 13 runs were made, in cells of up to 18 atoms. The k-meshes have 24 to 64 points.", "The magnons are from linear spin-wave theory without anisotropy.", "The Curie–Weiss temperature is much rougher than an ordering temperature, and can have the wrong sign where couplings compete.", "A coupling's neighbours are the number of such pairs that an atom of its first site has, on average.", "With a U the couplings and magnons may still be too strong. Classical spins order too low, which can hide that in the temperature.", "The values leave out spin–orbit coupling.", "The remaining notes are on the crystal's structure and ground state.", "In our tests on five chlorides and bromides, the gap in r²SCAN with a U was up to 1.5 eV too narrow.", "r²SCAN+U+rVV10 can choose the wrong magnetic order, or give one to a crystal that really has none."], "caution": "The crystal's structure or ground state is in some doubt; see the notes after the results.", "structure": {"cell": {"a": 6.148, "c": 7.093}, "sites": [["Tl", "1a", 0, 0, 0], ["Ni", "1d", "1/3", "2/3", 0.5], ["Cr", "1f", "2/3", "1/3", 0.5], ["Cl", "6l", 0.3675, 0.0059, 0.3099]], "relaxed_in": "r²SCAN+U+rVV10 (U = 2.4 eV on Ni and 1 eV on Cr)", "starting_structure": "a calculated one from the Alexandria database"}, "values": {"neel_temperature_K": 20, "mean_field_temperature_K": 41, "curie_weiss_temperature_K": -39, "model_keeps_the_order": true, "magnon_bandwidth_meV": 11, "fastest_magnon_speed_km_per_s": 1.7, "slowest_magnon_speed_km_per_s": 0.69, "mean_spins_with_what_they_induce_μB": {"Ni": 2.0, "Cr": 3.0}, "chief_couplings": [{"pair": "Ni–Cr", "distance_Å": 3.55, "neighbours": 3, "spins": "opposed", "J_meV": -3.49}, {"pair": "Cr–Cr", "distance_Å": 6.15, "neighbours": 6, "spins": "parallel", "J_meV": -0.06}, {"pair": "Ni–Ni", "distance_Å": 7.09, "neighbours": 2, "spins": "opposed", "J_meV": -0.21}]}, "ground_state": {"method": "r²SCAN+U+rVV10", "program": "dft", "energy_above_hull_meV_per_atom": 42, "magnetic_order": "antiferromagnetic", "kind_of_order_is_decided_in_this_method": false}, "notes_on_the_results": {"notes": ["They are fitted to E = −Σ J e·e over pairs of unit vectors, so a positive J favours parallel spins. There are 6 couplings, out to 7.1 Å, which take in those of longer bonds. Of the couplings, 3 are too small to tell from none, and taken as none. The fit misses the energies by 0.04 meV per spin, where those energies span 11 meV per spin.", "All of one atom's couplings add up to: Ni +10.9, Cr +10.1 meV. In such a sum each counts as positive where it favours this order. In the model, parallel spins lie 11 meV per spin above this order, with the structure held.", "In the model this order is stable against every small turn, so no spiral, canting or other order lies lower.", "With the same couplings, quantum spins that all had one S would have mean-field and Curie–Weiss temperatures (S + 1)/S times as large as these classical ones. But the model's moments differ in size, and if the real spins do too, no such factor holds.", "The remaining notes are on the crystal's structure and ground state.", "The magnetic order is undecided, since the lowest states are too close to rank with confidence.", "The gap depends on the order: in r²SCAN+U+rVV10 and on the same k-points, another state, with a net moment of 1.0 μB per formula unit, has a gap that is 0.16 eV narrower."]}, "run_times": {"this_property": ["r²SCAN+U+rVV10 single point, 5 runs (spin-polarised): from 19 s (9 atoms, 4×4×4 k-mesh) to 44 s (18 atoms, 32 k-points) on 4 vCPUs (Intel Xeon), summing to 2.2 min.", "r²SCAN+U+rVV10 single point, 8 runs (18 atoms, 24 k-points, spin-polarised): 12 to 27 s each on 16 vCPUs (Intel Xeon), summing to 2.7 min.", "UppASD, classical Heisenberg Monte Carlo temperature scan with the model's ground state and spin waves (4 spins and 14 couplings per cell, supercells of some thousands of spins): 68 s on 16 vCPUs (AMD EPYC).", "Together these used 70 vCPU-minutes."]}}